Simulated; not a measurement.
{"formula": "Ni6AuZn2", "space_group": "C2/m", "property": "magnetic moments under pressure", "method": {"name": "r²SCAN, from cells of slightly less and more volume with the shape and atoms relaxed, at 0 K", "program": "dft", "known_error": "In our tests of r²SCAN on three strongly magnetic metals, the net moment's fall with pressure was within 12% of the measured one in two of them, but three times too small in YFe₂, and in 29 crystals whose d ln m/d ln V was 1 or more, another meta-GGA found no magnetic order in half, and typically differed by a factor of two in the rest."}, "notes": ["The values leave out spin–orbit coupling.", "The remaining notes are on the crystal's structure and ground state.", "r²SCAN can give a metal moments that are too large, or that the real one lacks, and can choose the wrong order."], "caution": "The crystal's structure or ground state is in some doubt; see the notes after the results.", "values": {"log_moment_slope_with_log_volume": 3.1, "hydrostatic_bulk_modulus_GPa": 181}, "structure": {"cell": {"a": 7.988, "b": 3.627, "c": 7.69, "beta": 107.66}, "sites": [["Ni", "4i", 0.0057, 0, 0.3466], ["Ni", "4i", 0.3389, 0, 0.1283], ["Ni", "4i", 0.3396, 0, 0.4493], ["Au", "2a", 0, 0, 0], ["Zn", "4i", 0.3219, 0, 0.765]], "relaxed_in": "r²SCAN", "starting_structure": "a calculated one from the Alexandria database"}, "ground_state": {"method": "r²SCAN", "program": "dft", "energy_above_hull_meV_per_atom": 57, "magnetic_order": "ferromagnetic", "kind_of_order_is_decided_in_this_method": false}, "notes_on_the_results": {"notes": ["With 2% less and more volume (steps of 0.02 in ln V), and the shape and atoms relaxed, in the same magnetic order, the pressure changes by +3.81 and −3.43 GPa, which is a bulk modulus of 181 GPa. Each 1% of volume changes a by 0.31%, b by 0.33% and c by 0.35%, and the angles too.", "The integral of the spin density's size, which is 0.36 μB per atom, changes by −6.27% when squeezed and by +6.11% when stretched, so d ln m/d ln V is 3.10. The net moment changes by −0.156 and +0.151 μB per formula unit.", "The remaining notes are on the crystal's structure and ground state.", "The magnetic order is undecided, since the lowest states are too close to rank with confidence."]}, "run_times": {"this_property": ["r²SCAN relaxation in a fixed cell, 9 runs (9 atoms, 960 k-points, spin-polarised): from 23 s (2 steps) to 2.1 min (3 steps) on 16 vCPUs, summing to 12 min."]}}